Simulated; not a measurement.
{"formula": "Tl2Hg2PaI6", "space_group": "C2/m", "property": "orbital make-up of the electronic states", "method": {"name": "r²SCAN+rVV10, with Löwdin's projections of the states", "program": "our DFT code", "known_error": "In our tests on 61 crystals, our DFT code and VASP agreed within 0.05 eV on a centre and 1 point on a share nine times in ten, but another choice of orbitals often changes a share by 10 to 60% of itself, and typically moves a centre by 0.1 eV, or by 0.3 for an early metal's d and 0.7 for a metal's p."}, "notes": ["Our DFT code projects the states on free atoms' orbitals, made orthogonal by Löwdin's method, and our own script averages over energy, so counts and shares are approximate.", "A shell's centre is the mean energy of the middle 80% of its filled states, over all its element's atoms, and its marks are the means around their 10% and 90% points. Its count includes its share of the bonds, so a formally empty shell has one too.", "Energies are from the valence-band top, and states are counted down to −12 eV, or −17 for Tl 6s, Tl 6p, Hg 5d, Pa 6d and I 5p. A shell may have gaps between its marks, so its centre is a mean and needn't be a level. Weight in a distant band can pull a mark far out, and the centre too.", "In reality the 5f states of Pa are much changed by spin–orbit coupling and by correlation, which are left out, so their figures are only a rough guide.", "The shares of the highest filled and the lowest empty state are means over any states that are degenerate with them. Those within 0.3 eV can differ, since a flatter band nearby can outweigh that state.", "The rest of the states lies in shells that aren't named, such as most elements' outer s, or in no orbital, as between the atoms. Most metals' empty p shells aren't projected on, so their neighbours' counts and shares take in part of that weight.", "The d shell of Pa is wide enough to take in part of the neighbours' states, so its weight in the filled states can be too high.", "These states are calculated without spin–orbit coupling, which would split Hg 5d, I 5p and Tl 6p.", "The remaining notes are on the crystal's structure and ground state.", "Few compounds of Pa have been made, so a missing competing phase is likelier than usual.", "A partly filled 5f shell has several states in r²SCAN, and a calculation can end in one that is up to 0.1 eV per atom above the lowest, with another gap and another ranking of the magnetic orders.", "r²SCAN puts the filled 5f levels of protactinium too high and the empty ones too low, so the real gap may be much wider than r²SCAN's, as it was by 1.5 to 2 eV in our tests of three dioxides.", "With spin–orbit coupling a gap in r²SCAN+rVV10 is usually too narrow, so it needn't be nearer the real one than the gap without.", "r²SCAN+rVV10 can choose the wrong magnetic order, or give one to a crystal that really has none."], "caution": "The crystal's structure or ground state is in some doubt; see the notes after the results.", "structure": {"cell": {"a": 7.621, "b": 16.087, "c": 8.854, "beta": 119.65}, "sites": [["Tl", "4g", 0, 0.321, 0], ["Hg", "4h", 0, 0.1777, 0.5], ["Pa", "2a", 0, 0, 0], ["I", "4i", 0.2183, 0, 0.7914], ["I", "8j", 0.2728, 0.1349, 0.2407]], "relaxed_in": "r²SCAN+rVV10", "starting_structure": "a calculated one from the Alexandria database"}, "values": {"filled_shells": {"Tl 6s": {"electrons_per_atom": 2.0, "centre_eV": -5.27, "lower_mark_eV": -6.1, "upper_mark_eV": -1.9}, "Tl 6p": {"electrons_per_atom": 0.9, "centre_eV": null, "lower_mark_eV": null, "upper_mark_eV": -2.1}, "Hg 5d": {"electrons_per_atom": 10.0, "centre_eV": -5.35, "lower_mark_eV": -5.4, "upper_mark_eV": -5.3}, "Pa 6d": {"electrons_per_atom": 2.4, "centre_eV": null, "lower_mark_eV": null, "upper_mark_eV": -1.9}, "Pa 5f": {"electrons_per_atom": 1.8, "centre_eV": -0.87, "lower_mark_eV": -2.7, "upper_mark_eV": 0.0}, "I 5p": {"electrons_per_atom": 5.2, "centre_eV": -2.76, "lower_mark_eV": -4.1, "upper_mark_eV": -1.7}}, "shares_within_0.3_eV_of_the_valence_band_top_percent": {"Pa 5f": 99}, "shares_within_0.3_eV_of_the_conduction_band_bottom_percent": {"Pa 5f": 84, "I 5p": 11, "Tl 6p": 1, "the rest": 3}, "shares_of_the_highest_filled_state_percent": {"Pa 5f": 100}, "shares_of_the_lowest_empty_state_percent": {"Pa 5f": 86, "I 5p": 10, "Tl 6p": 2, "the rest": 3}}, "ground_state": {"method": "r²SCAN+rVV10", "program": "our DFT code", "energy_above_hull_meV_per_atom": 103, "magnetic_order": "antiferromagnetic", "kind_of_order_is_decided_in_this_method": false}, "notes_on_the_results": {"notes": ["Part of Tl 6p lies far down, among the s bands, which pull its lower mark down to −12.9 eV, and can pull its centre too, which comes out at −4.38 eV, so neither is given as a value.", "Part of Pa 6d lies far down, among the s bands, which pull its lower mark down to −13.0 eV, and can pull its centre too, which comes out at −4.40 eV, so neither is given as a value.", "The remaining notes are on the crystal's structure and ground state.", "The crystal's relaxation moved far from the starting structure.", "The crystal's strongest bonds, judged by their lengths, formed layers before its relaxation, and now form a three-dimensional network.", "The ground state's moments on protactinium are the spins alone, without the orbital moments that spin–orbit coupling brings. The real moments on protactinium, and their order, may be quite different, or they may vanish.", "The magnetic order is undecided, since the lowest states are too close to rank with confidence. The spins lie 7.6 Å or more apart and hardly couple, so they would be paramagnetic at all but the lowest temperatures.", "The ground state's band edges weren't searched for again with spin–orbit coupling, so its gap with that may be too wide."]}, "run_times": {"this_property": ["Our DFT code, r²SCAN+rVV10 single point with density of states (22 atoms, 48 k-points, 256-point k-mesh for the density of states, spin-polarised): 12 min on 16 vCPUs (Intel Xeon)."]}}